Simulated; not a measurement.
{"formula": "Eu3Cu8Sn4", "space_group": "P6_3mc", "property": "Mössbauer parameters", "of": {"nucleus": "151Eu"}, "method": {"name": "r²SCAN", "program": "dft", "known_error": "In our tests its isomer shifts missed 26 measured ones by 1.3 mm/s on average, of a range of 14."}, "notes": ["The parameters are for atoms at rest. Velocities are for the γ ray of 21.54 keV. The coupling is eQVzz, for the ground level's tabulated quadrupole moment Q of +903 mb (Stone, IAEA, INDC(NDS)-0833, 2021).", "The isomer shift is against EuF₃, from the density at the nucleus by a straight line that is fitted to the measured shifts of 26 sites. It spreads the shifts of Eu(II) about half as widely again as they are measured. For Eu(III) it has held only in oxides and a fluoride. Beside Cl and Br, r²SCAN left that ion partly divalent, and its shift 4 mm/s too low. We haven't compared this nucleus's calculated couplings with measured ones.", "Spin–orbit coupling is left out, which can move the gradients at and beside Eu and Sn. In our tests it moved some heavy elements' by next to nothing, and Bi's in Bi₂Se₃ by over half.", "The gradients are those of the magnetic state, whose order, uneven filling of the orbitals or slight distortion can give a site a gradient or an asymmetry that the structure's symmetry forbids.", "In a metal, Eu that is really trivalent or of intermediate valence can come out too nearly divalent, with a shift that is several mm/s too low.", "Where the asymmetry is near 1, the signs and Vzz's axis say little.", "The remaining notes are on the crystal's structure and ground state.", "r²SCAN puts Eu's filled 4f levels too high, which narrows the gap of a compound of divalent Eu or closes it, and its volume can be 5% too small.", "r²SCAN can choose the wrong magnetic order in a metal."], "caution": "The crystal's structure or ground state is in some doubt; see the notes after the results.", "structure": {"cell": {"a": 9.18, "c": 7.761}, "sites": [["Eu", "6c", 0.4751, 0.5249, 0], ["Cu", "2a", 0, 0, 0.2273], ["Cu", "2b", "1/3", "2/3", 0.3303], ["Cu", "6c", 0.0987, 0.9013, 0.9794], ["Cu", "6c", 0.1615, 0.8385, 0.6739], ["Sn", "2b", "1/3", "2/3", 0.6855], ["Sn", "6c", 0.1671, 0.8329, 0.2949]], "relaxed_in": "r²SCAN", "starting_structure": "a measured one from the Crystallography Open Database"}, "values": {"sites": {"Eu": {"isomer_shift_mm_per_s": -8.5, "quadrupole_coupling_mm_per_s": 7.3, "Vzz_1e21_V_per_m2": 5.81, "asymmetry": 0.98}}}, "ground_state": {"method": "r²SCAN", "program": "dft", "energy_above_hull_meV_per_atom": 15, "magnetic_order": "antiferromagnetic", "kind_of_order_is_decided_in_this_method": false}, "notes_on_the_results": {"notes": ["At Eu the asymmetry is so near 1 that the quadrupole coupling and Vzz have no sign.", "No hyperfine field is given, since in our tests at Eu and Gd its contact part was 3 to 8 times the whole measured field.", "The remaining notes are on the crystal's structure and ground state.", "The magnetic order is undecided, since the lowest states are too close to rank with confidence.", "Spin–orbit coupling takes the ground state's density of states at the Fermi level from 0.53 to 0.70 per eV per atom. So large a change may come from a sharp peak, and is then unreliable."]}, "run_times": {"this_property": ["r²SCAN single point with electric field gradients, 2 runs (60 atoms, spin-polarised): 14 min (75 k-points) and 51 min (144 k-points) on 16 vCPUs (Intel Xeon)."]}}